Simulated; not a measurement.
{"step": "AlClI* → AlCl* + I*", "face": "Al₃Sc(111)", "about": "Part of a network of reactions for the thermal atomic layer deposition of Al3Sc on itself. The slab was cut from the crystal at rev-vdW-DF2's lattice (a = 4.094 Å), and is 7.3 Å thick, with its lowest 50% of atoms held and Al and Sc outermost. In rev-vdW-DF2 it had the lowest surface energy of 9 endings of 5 low-index faces that aren't polar, each in its smallest cell, at chemical potentials midway between those of the film's equilibria with its two neighbouring solids. In rev-vdW-DF2's tests of this slab with Cl, CO and an adatom, a finer k-mesh than the energies' moved an energy of adsorption by up to 0.03 eV (2.3%), a wider cell (where the site was the same) by 0.04 eV (2.8%), and more held layers by 0.11 eV (7.6%), where the percentages are of those energies' mean size.", "method": "Plane-wave PAW DFT in our DFT code. rev-vdW-DF2 made the structures and vibrations, from starts that learned potentials proposed, and r²SCAN+rVV10, optB88-vdW and RPBE are single points on those structures. optB88-vdW is close kin to rev-vdW-DF2, so their agreement shows little, and RPBE has no dispersion, so it binds large fragments too weakly. A star marks what is adsorbed. Each fragment is alone in its cell on a clean face, where a film that grows is crowded and rough. Energies are electronic, with no zero-point energy unless they say so. The slab is Al48Sc16, with its lowest 32 atoms held, in a cell of 1.16 nm² by 25 Å, with a dipole correction. Its k-mesh is 2×2 shifted for structures and 3×3 shifted for energies, which are extrapolated from a Gaussian smearing of 0.2 eV. Each energy had a search for lower electronic states. rev-vdW-DF2's also tested for a magnet, and the other methods have spin only where it found one. Wavenumbers are with the slab held still, so by the reduced mass the stretch of a bond to one of its atoms is too low, by up to about half where that atom is much the lighter. Reactants and products are each at their lowest found, and apart, from runs that aren't among those timed here. Atoms count as bonded within 1.22 times the sum of their covalent radii plus 0.1 Å, and hollows of different stacking aren't told apart.", "search": "The learned potential PET-MAD began 18 scans and 40 guesses with the bonds half made, and refined the lowest, which it also tried at 24 other places. Another learned potential climbed from 32 copies of the lowest tops. DFT tried 4 of the lowest paths, and a lower one may exist. Moves between sites and conformers are taken to be faster than the step. One calculator jumped between all these structures, which is the likely cause of any warning on its trajectory's energy.", "known_errors": ["Against 15 barriers of small molecules on Ru, Rh, Ir and NiAl, derived from measurements (three are those of functionals that match molecular beams, one of them RPBE), the mean absolute error was 0.41 eV (46% of the mean size) in rev-vdW-DF2, 0.50 (55%) in r²SCAN+rVV10, 0.35 (39%) in optB88-vdW and 0.16 (18%) in RPBE. On average rev-vdW-DF2 put the 7 from the gas 0.56 eV (77%) too low, the 5 splittings on the surface 0.29 eV (31%) too low and the 3 recombinations 0.28 eV (22%) too high. In rev-vdW-DF2, 29 differences between them of over 0.2 eV (0.87 on average) were 58% off, and 86% had the right sign. So rev-vdW-DF2 missed our pass mark (0.2 eV and 25%, with differences under 50% off and 85% right in sign). RPBE met it. Trends between faces are barely tested. No measured case had a halogen, a precursor or a large ligand, or was on Mo or a silicide.", "In all 26 whole reactions that were checked against tabulated enthalpies (of metal halides, carbonyls and RuO₄), all four methods put the way from the gaseous precursor to the film too far uphill, by a mean 1.6 to 1.9 eV a molecule (47% to 57% of the mean size). Their spread doesn't show this error, and how it's shared among the steps is unknown.", "A random 162 steps were searched again on PET-MAD alone, about three times as hard and from another seed. In rev-vdW-DF2 its top was over 0.1 eV lower (about 14% of a typical barrier) in 24, and that much higher in 11. Only 10 of the lower ones were converged saddles that lead to the products, and those were at most 0.5 eV lower.", "As a test of the program alone, VASP made r²SCAN+rVV10 single points on the same structures for 1099 steps of smaller fragments without spin. Its barriers differed from our DFT code's by a mean 0.004 eV (0.6% of their mean size), and by at most 0.03."], "outcome": "The top is a saddle that was converged on DFT's forces, with a negative curvature along its mode. DFT relaxations from its two sides gave the structures before and after it. Those could stop at 0.05 eV/Å, so either may be a shelf and no true minimum.", "top_above_the_reactants_eV": {"rev-vdW-DF2": 0.03, "r²SCAN+rVV10": 0.03, "optB88-vdW": 0.05, "RPBE": 0.05, "range": "0.02 eV, of values near zero (0.02 eV without RPBE)"}, "reaction_energy_eV": {"rev-vdW-DF2": -0.23, "r²SCAN+rVV10": -0.32, "optB88-vdW": -0.2, "RPBE": -0.26, "range": "0.12 eV, 48% of their mean size (0.12 eV without RPBE)", "signs": "agree"}, "rates": {"about": "By transition-state theory, at kT/h over the highest in free energy of the top and the two sides, with no tunnelling, diffusion or count of equivalent paths. Where two fragments meet, a constant is per site, and is to be multiplied by both coverages. The adsorbate's atoms vibrate harmonically on a rigid slab, with imaginary modes and those under 50 cm⁻¹ raised to that, which understates the entropy of what is loosely bound.", "°C": [200, 300, 400], "forward": {"rev-vdW-DF2_zero_point_change_to_the_top_eV": -0.01, "rev-vdW-DF2_prefactor_over_the_top_at_300_°C_per_s": "3.2e+12", "log10_rate_constant_per_s": {"rev-vdW-DF2": [12.2, 12.3, 12.3], "r²SCAN+rVV10": [12.2, 12.3, 12.3], "optB88-vdW": [12.0, 12.1, 12.2], "RPBE": [12.0, 12.1, 12.2], "range": [0.2, 0.2, 0.1], "range_without_RPBE": [0.2, 0.2, 0.1]}}, "backward": {"rev-vdW-DF2_zero_point_change_to_the_top_eV": -0.01, "rev-vdW-DF2_prefactor_over_the_top_at_300_°C_per_s": "2.6e+12", "log10_rate_constant_per_s": {"rev-vdW-DF2": [9.7, 10.2, 10.5], "r²SCAN+rVV10": [8.7, 9.4, 9.8], "optB88-vdW": [9.8, 10.3, 10.6], "RPBE": [9.2, 9.7, 10.2], "range": [1.1, 0.9, 0.8], "range_without_RPBE": [1.1, 0.9, 0.8]}}}, "in_rev-vdW-DF2": {"apart": {"AlClI*": "Al to 2 Al and 1 Sc; I to 1 Sc", "AlCl*": "Al to 3 Al", "I*": "I to 2 Al and 1 Sc"}, "along_the_path": {"before": {"eV_against_the_top_on_the_structures_mesh": -0.07, "parting_Al1–I3_Å": 2.67, "bonded": "Al to 2 Al and 1 Sc; I to 1 Sc"}, "top": {"eV_against_the_top_on_the_structures_mesh": 0.0, "parting_Al1–I3_Å": 3.03, "bonded": "Al to 3 Al and 1 Sc; I to 1 Sc"}, "after": {"eV_against_the_top_on_the_structures_mesh": -0.26, "parting_Al1–I3_Å": 4.42, "bonded": "Al to 3 Al; I to 2 Al and 1 Sc"}}, "at_the_top": {"bonds_to_the_slab_Å": {"Al1–Al(s)": [2.59, 2.62, 3.13], "Al1–Sc(s)": [3.15], "I3–Sc(s)": [2.89]}, "own_bonds_Å": {"Al1–Cl2": 2.12, "Al1–I3": 3.03}, "bader_charge_e": -0.73, "bader_charges_e": {"Al1": 0.68, "Cl2": -0.81, "I3": -0.6}, "work_function_eV": {"clean": 4.43, "with_it": 4.93}, "d_band_centre_of_the_bonded_atoms_when_clean_eV": 1.95, "largest_move_of_a_slab_atom_Å": 0.26, "wavenumbers_cm-1": "63i 25 28 41 70 108 162 165 515", "structure_Å": "Al1 0.00 0.00 1.90; Cl2 0.76 0.28 3.87; I3 -2.88 -0.58 2.65; Sc(s) -2.09 -1.33 -0.03; Al(s) 0.81 -1.48 -0.10; Al(s) -0.72 1.27 -0.23; Al(s) 2.21 1.13 -0.01"}}, "run_times": ["a search for a fragment's poses with the learned potential PET-MAD (67 atoms): 315 s on 16 vCPUs (AMD EPYC).", "a search for a step's saddles with the learned potential PET-MAD (67 atoms): 454 s on 16 vCPUs (AMD EPYC).", "rev-vdW-DF2 search for a saddle and its ends in our DFT code, with the learned potential PET-MAD choosing the steps, 2 runs (67 atoms): 252 to 628 s each on 16 vCPUs (AMD EPYC).", "rev-vdW-DF2 relaxation of a slab in our DFT code (64 atoms): 17 s on 16 vCPUs (AMD EPYC).", "rev-vdW-DF2 single point on a slab in our DFT code, with a search for lower electronic states, 3 runs (64 to 67 atoms): 14 to 173 s each on 16 vCPUs (AMD EPYC).", "r²SCAN+rVV10 single point on a slab in our DFT code, with a search for lower electronic states, 2 runs (64 to 67 atoms): 59 to 108 s each on 16 vCPUs (AMD EPYC).", "optB88-vdW single point on a slab in our DFT code, with a search for lower electronic states, 2 runs (64 to 67 atoms): 23 to 99 s each on 16 vCPUs (AMD EPYC, Intel Xeon).", "RPBE single point on a slab in our DFT code, with a search for lower electronic states, 2 runs (64 to 67 atoms): 12 to 20 s each on 16 vCPUs (AMD EPYC).", "searches for saddles and their ends with a learned potential, and not DFT (67 atoms): 10 s on one shared H100.", "rev-vdW-DF2 force constants of an adsorbate by finite differences in our DFT code (67 atoms): 167 s on 16 vCPUs (AMD EPYC)."]}